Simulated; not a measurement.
{"formula": "MoPd9Zn2", "space_group": "P4/mmm", "property": "Bader charges", "method": {"name": "r²SCAN, with Bader's analysis of the density", "program": "our DFT code", "known_error": "In our tests on over 100 crystals, our DFT code's and VASP's mean charges of an element differed by 0.01 e in the median, and by about 0.3 e at most, in perchlorates, where our DFT code's match a calculation with all the electrons."}, "notes": ["Sites are numbered by element in the order of the structure's list, and are given only where an element's atoms differ by 0.05 e or more.", "A Bader charge is not an oxidation state: in a salt it's usually smaller, and in an alloy it also counts how the atoms share the space.", "Our own script averages the atoms' charges, and gives any maximum of the density on a bond between two like atoms of a non-metal or metalloid to those atoms.", "Electrons between the atoms, as in an electride, count as an atom's unless the density has a maximum there."], "values": {"mean_charges_e": {"Mo": 1.1, "Pd": -0.24, "Zn": 0.54}, "charges_of_unlike_sites_e": {"Pd1": -0.3, "Pd2": -0.21, "Pd3": -0.21, "Pd4": -0.26}, "mean_basin_volumes_Å3": {"Mo": 13.1, "Pd": 15.5, "Zn": 11.5}}, "structure": {"cell": {"a": 3.877, "c": 11.692}, "sites": [["Mo", "1a", 0, 0, 0], ["Pd", "1c", 0.5, 0.5, 0], ["Pd", "2e", 0, 0.5, 0.5], ["Pd", "2h", 0.5, 0.5, 0.3312], ["Pd", "4i", 0, 0.5, 0.1632], ["Zn", "2g", 0, 0, 0.3397]], "relaxed_in": "r²SCAN", "starting_structure": "a calculated one from the Alexandria database"}, "ground_state": {"method": "r²SCAN", "program": "our DFT code", "energy_above_hull_meV_per_atom": 32, "magnetic_order": "none"}, "run_times": {"this_property": ["Our DFT code, r²SCAN single point with Bader charges (12 atoms, 486 k-points): 35 s on 4 vCPUs (AMD EPYC)."]}}